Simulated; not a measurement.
{"formula": "BeZnGe2As4", "space_group": "I-4", "property": "point defect", "of": {"defect": "Li on Be's site"}, "method": {"name": "HSE06 supercell at one k-point, with the atoms held where r²SCAN left them after a search in PBEsol, and corrected for its size", "program": "VASP 6.6.1, with our DFT code for the band gap and the permittivities, and pydefect 0.10.1 for the correction"}, "notes": ["Charges from +1 to −1 were calculated, in a supercell of 48 atoms whose images lie 10.3 Å apart. There, at one mean-value k-point, away from Γ, VASP relaxed eight defect structures with PBEsol, and then, with r²SCAN, the best at each charge that the defect held. A relaxation stops, often at its first step in the second functional, once it is predicted to gain under 4 meV more in the first or 8 meV in the second, and that gain is counted. One that runs out of steps may have up to 50 meV left. The size correction (after Kumagai and Oba) uses a static permittivity of 13.4 to 13.7 by axis.", "Only the nearest neighbours are listed, so longer bonds may be left out.", "A shallow level's depth isn't the hybrid's own, since the model takes its mass and permittivity from the study in r²SCAN."], "caution": "Some of these results are doubtful; see the notes after them.", "structure": {"cell": {"a": 5.53, "c": 11.049}, "sites": [["Be", "2a", 0, 0, 0], ["Zn", "2c", 0, 0.5, 0.25], ["Ge", "2b", 0, 0, 0.5], ["Ge", "2d", 0, 0.5, 0.75], ["As", "8g", 0.2363, 0.2369, 0.12]], "relaxed_in": "r²SCAN", "starting_structure": "a calculated one from the Open Quantum Materials Database"}, "values": {"host_band_gap_eV": 1.3, "stable_charges": [0, -1], "transition_levels": [{"charges": "0/-1", "above_valence_band_eV": 0.03, "below_conduction_band_eV": 1.28, "kind": "shallow acceptor"}]}, "ground_state": {"method": "r²SCAN", "program": "our DFT code", "energy_above_hull_meV_per_atom": 9, "magnetic_order": "none"}, "notes_on_the_results": {"notes": ["VASP then ran HSE06 on two of the defect's structures and on the perfect cell, with the atoms held. Those are the states that were stable in r²SCAN or might become so, and the hybrid hasn't tested any other charge. The valence-band top is the perfect cell's highest level, moved by r²SCAN's step from its k-point to the true top, and the gap of 1.3 eV is HSE06's by our DFT code.", "As the Fermi level rises through the gap, the defect's charge goes from 0 to −1. (0/−1) is shallow: no deeper state of its hole was found, and a hydrogen-like model with a calculated band mass of 0.35 free-electron masses binds it by roughly 0.026 eV. No positive state was found to be stable in the gap.", "Counting from the valence-band top, the study from r²SCAN's energies, in the same gap, has (0/−1) shallow, about 0.026 eV from the valence-band top by a hydrogen-like model.", "At a charge of −1, it has 4 As at 2.39 Å, where Be had 4 As at 2.28 Å.", "In HSE06 some of the charge is in a band at a charge of 0, so that state is left out.", "These further numbers aren't settled. A state at a charge of 0 isn't counted, since some of the charge is in a band. If it is counted, then by HSE06's own states, at 0 and −1, (0/−1) lies 0.17 eV above the valence-band top. The energy of so spread a hole depends on the cell. At its one k-point, the perfect crystal's highest filled level lies 0.20 eV below the valence-band top, and the hole gains up to 0.13 eV by exchange with itself.", "The remaining notes are on the crystal's structure and ground state.", "At its size, the gap in r²SCAN is typically 20 to 40% too narrow, by our tests, and can be under half the real one."], "on_the_method": {"known_error": "Only two deep acceptors' levels were checked, which were 0.06 and 0.13 eV deeper than measured."}}, "run_times": {"this_property": ["Our DFT code, r²SCAN single point (8 atoms, 4×4×4 k-mesh): 8 s on 4 vCPUs (AMD EPYC).", "Our DFT code, HSE06 single point with band energies (8 atoms, 5×5×5 k-mesh, bands at 3 k-points): 98 s on 16 vCPUs (AMD EPYC).", "Our DFT code, r²SCAN single point with band energies (8 atoms, 128 k-points, bands at 4 k-points): 11 s on 4 vCPUs (AMD EPYC).", "Our DFT code, r²SCAN DFPT Γ-point phonons, permittivity and Born charges with their ground state (8 atoms, 128 k-points, 432-point k-mesh for the density and further k-points of its own for the field's response): 2.1 min on 16 vCPUs (AMD EPYC).", "pydefect, finite-size charge corrections, 8 runs: 2 to 3 s each on 4 vCPUs (AMD EPYC), summing to 21 s.", "Its runs, timed or not, include those on the perfect crystal, and the semilocal search for the defect's structures."]}}